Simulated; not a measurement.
{"formula": "ScPd2Sb", "space_group": "Fm-3m", "property": "Bader charges", "method": {"name": "r²SCAN, with Bader's analysis of the density", "program": "our DFT code", "known_error": "In our tests on over 100 crystals, our DFT code's and VASP's mean charges of an element differed by 0.01 e in the median, and by about 0.3 e at most, in perchlorates, where our DFT code's match a calculation with all the electrons."}, "notes": ["A Bader charge is not an oxidation state: in a salt it's usually smaller, and in an alloy it also counts how the atoms share the space.", "Our own script averages the atoms' charges, and gives any maximum of the density on a bond between two like atoms of a non-metal or metalloid to those atoms.", "Electrons between the atoms, as in an electride, count as an atom's unless the density has a maximum there.", "The values leave out spin–orbit coupling."], "structure": {"cell": {"a": 6.567}, "sites": [["Sc", "4a", 0, 0, 0], ["Pd", "8c", 0.25, 0.25, 0.25], ["Sb", "4b", 0.5, 0.5, 0.5]], "relaxed_in": "r²SCAN", "starting_structure": "a calculated one from the Alexandria database"}, "values": {"mean_charges_e": {"Sc": 1.61, "Pd": -0.74, "Sb": -0.13}, "mean_basin_volumes_Å3": {"Sc": 10.6, "Pd": 19.3, "Sb": 21.5}}, "ground_state": {"method": "r²SCAN", "program": "our DFT code", "energy_above_hull_meV_per_atom": 105, "magnetic_order": "none"}, "run_times": {"this_property": ["Our DFT code, r²SCAN single point with Bader charges (4 atoms, 14×14×14 k-mesh): 14 s on 4 vCPUs (Intel Xeon)."]}}